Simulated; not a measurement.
{"material": "amorphous SiO₂/largely crystalline HfO₂ with an oxide layer of 75% Pa and 25% Ga", "family": "dipole layers between amorphous silica and largely crystalline hafnia", "design": {"dopant": "Pa", "codopant": "Ga", "share": 25}, "added_cations_1e14_per_cm2": {"Ga": 1.81, "Pa": 5.44}, "method": "Learned potentials made this structure. NEP89 quenched the two films, and PET-MAD relaxed them, and then, with every mass set to 25 u, melted the middle of the stack at 5000 K, held it at 3200 K for 4.5 ps, cooled it to 1400 K in 9 ps and then to 100 K, and relaxed it. r²SCAN at 500 eV (PAW, Γ point, dipole correction) then relaxed it for up to 12 steps, towards 0.12 eV/Å. Atoms tagged 0 stayed where the potentials put them, and those tagged 2 moved as one body. The undoped stacks' and crystalline oxides' values were calculated beforehand in the DFT code, with the same PAW files. A threshold shift is the vacuum step of a blank, which is the same stack with a layer of HfO₂, less this stack's.", "check_against_measurements": "This method missed its check: for six elements, differences between mean shifts were 0.32 V off, where 0.25 was allowed and predicting no change gives 0.44. That supports a large change's direction, and not its size. The other quantities are unchecked. No measured shift was compared for Ga. No measured shift was compared for Pa.", "limits": "There is no silicon channel, gate metal or fixed charge, and the layer was put at the interface by hand. The potentials have no explicit long-range electrostatics. PET-MAD's energies favour large dipoles more than r²SCAN's do, so it probably exaggerates differences between layers. The slab's free faces can set its gap. The melt's height is fixed by an assumed volume for each oxide, which the added thickness mostly repeats.", "note": "This is one small glass. Its step scatters from glass to glass by 0.6 to 1.2 V, depending on the layer, so only the mean of many is a prediction. A state's shares are as the DFT code divides it among the atoms, and another division would give other shares.", "zero_of_the_shifts": "The blank only adds HfO₂ to HfO₂, which should shift nothing, yet its vacuum step lies 0.26 ± 0.05 V from that of the stack with no layer, for an unknown cause. So the zero of these shifts is unsure by about that much, and those from the blank were mostly more negative than the measured ones. This layer's mean shift is negative from the blank and positive from the stack with no layer, so the calculation doesn't show which way it moves a threshold.", "threshold_shift_of_all_cells_V": {"mean": -0.136, "standard_error": 0.065, "cells": 128, "mean_from_the_stack_with_no_layer": 0.129}, "r2SCAN": {"vacuum_step_hafnia_less_silica_eV": 0.154, "slab_gap_eV": 1.601, "highest_filled_state_shares": {"O": 0.96, "Si": 0.0, "Hf": 0.04, "Pa": 0.0, "Ga": 0.0}, "lowest_empty_state_shares": {"O": 0.09, "Si": 0.0, "Hf": 0.0, "Pa": 0.9, "Ga": 0.0}, "threshold_shift_V": -1.742, "largest_force_left_eV_per_angstrom": 0.08, "dopants": {"Ga": {"effective_coordination_number": 3.71, "oxygen_bond_angstrom": 1.861, "share_of_its_oxygens_on_Si": 0.12, "share_of_its_oxygens_on_Hf": 1.0}, "Pa": {"effective_coordination_number": 5.45, "oxygen_bond_angstrom": 2.177, "share_of_its_oxygens_on_Si": 0.35, "share_of_its_oxygens_on_Hf": 0.71}}, "Si_O_Si_bridges": 41, "oxygens_on_one_Si": 14, "O_O_bonds": 0}, "structure_from_the_learned_potentials": {"cell_angstrom": [10.5, 10.5, 30.0], "elements": "O Si O O Si O O O O O O O Si Si O O Si Si O O Si O O O O O O Si Si O Si Si O Si Si Si O Si O O O Si Si O O O O O Si Si O O Si Si O O O O O O Si O O O O Si O O O O Si O O O O Hf O O Hf O O O O O O O Hf O O O O O O Hf O O O O Hf O O O Hf Hf O O Hf Hf O O O O O O O O Hf O Hf O Hf Hf O Hf O Hf O Hf O Hf Hf O Hf O O Hf O Hf Hf O O Hf O Hf O Pa O O O Ga O O Ga Pa Pa O O O O Pa O Pa O O O O Pa O O O", "tags": "11101010001001110000010010011111101100010101111100010010000101001011001012222211221111222121212211221211112221111112122212222121211121212221121111111111111111111111111111", "positions_angstrom": [[2.121, 2.816, 9.574], [1.91, 6.682, 11.083], [0.119, 1.344, 10.494], [10.174, 3.996, 5.444], [4.381, 0.338, 11.079], [6.128, 1.006, 5.922], [5.454, 1.295, 10.302], [4.032, 7.667, 8.545], [0.287, 7.834, 7.76], [8.171, 8.088, 8.11], [4.742, 0.287, 12.643], [9.475, 1.37, 5.835], [5.433, 10.312, 6.816], [2.956, 4.192, 9.689], [9.693, 8.49, 10.143], [9.48, 8.85, 12.871], [9.619, 8.668, 8.51], [2.504, 10.096, 7.078], [2.319, 4.42, 5.823], [2.261, 8.677, 6.276], [0.765, 8.012, 6.216], [6.719, 7.025, 10.09], [1.303, 0.606, 6.705], [10.314, 9.224, 5.605], [8.476, 6.733, 11.854], [5.412, 8.695, 6.499], [7.575, 3.194, 5.746], [1.656, 1.824, 10.748], [1.349, 5.436, 15.145], [1.931, 5.371, 10.137], [6.888, 6.574, 11.631], [9.301, 2.325, 10.583], [9.799, 3.801, 10.029], [4.936, 7.294, 7.241], [5.016, 4.305, 12.188], [8.415, 2.172, 13.639], [6.409, 2.52, 8.048], [6.594, 1.3, 9.11], [6.242, 6.45, 7.688], [2.811, 0.722, 10.928], [8.523, 5.543, 8.668], [9.674, 7.802, 11.632], [10.264, 0.127, 6.489], [8.042, 1.554, 9.839], [5.137, 2.849, 12.892], [8.928, 2.587, 12.158], [9.706, 2.023, 14.652], [6.448, 5.01, 11.778], [9.132, 2.937, 6.153], [0.816, 5.0, 6.076], [6.099, 10.469, 8.299], [2.016, 7.997, 10.178], [6.217, 2.586, 6.423], [9.75, 4.507, 8.542], [1.113, 0.208, 13.604], [9.269, 3.171, 7.757], [0.504, 5.069, 7.674], [4.152, 6.164, 6.365], [0.719, 6.55, 5.512], [4.398, 9.308, 10.518], [3.755, 4.588, 6.595], [4.624, 5.219, 13.492], [2.544, 9.824, 8.67], [3.454, 4.271, 8.159], [9.685, 5.728, 18.501], [7.463, 6.754, 8.681], [4.131, 4.185, 10.824], [6.077, 7.542, 12.701], [3.888, 0.28, 6.675], [4.923, 3.544, 6.097], [3.288, 8.691, 9.521], [9.679, 10.195, 7.952], [7.795, 6.556, 14.746], [2.844, 2.403, 22.536], [0.119, 2.395, 22.73], [4.248, 7.644, 23.026], [2.877, 0.646, 24.487], [8.128, 0.647, 24.487], [5.812, 1.485, 19.142], [0.92, 2.064, 20.188], [0.112, 5.891, 22.735], [8.122, 4.146, 24.501], [8.474, 0.0, 15.918], [4.971, 3.705, 16.095], [9.804, 8.165, 15.516], [1.367, 4.238, 14.109], [9.495, 4.142, 23.026], [2.872, 4.143, 24.496], [0.438, 0.64, 24.545], [2.7, 1.331, 18.219], [2.836, 5.889, 22.539], [0.958, 10.499, 16.377], [8.086, 5.889, 22.54], [4.76, 5.868, 20.157], [8.095, 2.405, 22.54], [0.119, 9.39, 22.727], [4.306, 0.8, 20.607], [9.474, 7.589, 20.897], [1.586, 2.394, 24.118], [8.125, 7.642, 24.491], [2.088, 3.884, 18.717], [5.684, 7.649, 24.556], [2.329, 9.867, 17.959], [4.195, 7.312, 13.573], [4.096, 6.136, 18.394], [9.184, 0.323, 18.373], [4.248, 4.146, 23.025], [6.837, 2.397, 24.123], [5.365, 9.394, 22.734], [2.268, 8.181, 16.704], [8.714, 8.211, 18.417], [6.504, 10.001, 19.528], [3.999, 4.129, 20.891], [5.903, 9.742, 14.791], [1.151, 2.758, 16.384], [0.434, 7.643, 24.551], [0.474, 4.357, 17.68], [5.688, 0.646, 24.548], [9.5, 7.64, 23.023], [5.681, 4.146, 24.555], [7.443, 9.824, 17.64], [4.254, 0.648, 23.022], [2.873, 7.642, 24.493], [6.832, 5.895, 24.126], [5.37, 2.398, 22.733], [3.261, 2.99, 17.081], [5.362, 5.897, 22.74], [9.777, 9.248, 19.834], [2.843, 9.393, 22.538], [8.571, 5.946, 20.265], [8.764, 6.797, 16.8], [9.468, 4.285, 20.859], [1.585, 9.39, 24.118], [1.124, 9.301, 19.363], [8.095, 9.393, 22.538], [2.908, 2.503, 20.172], [0.431, 4.141, 24.552], [9.505, 0.642, 23.02], [6.835, 9.394, 24.12], [9.361, 0.356, 20.937], [4.5, 2.916, 18.711], [1.581, 5.89, 24.122], [4.519, 7.73, 20.87], [9.928, 1.258, 16.622], [3.136, 8.962, 14.058], [7.799, 8.901, 14.403], [4.08, 9.283, 18.498], [9.611, 2.902, 17.862], [10.431, 5.531, 15.988], [3.445, 6.764, 16.868], [7.385, 5.358, 16.995], [7.361, 2.496, 19.71], [4.822, 9.39, 20.161], [1.201, 8.841, 14.723], [9.381, 2.266, 20.056], [3.456, 1.744, 15.297], [2.363, 5.128, 16.439], [1.674, 2.671, 12.117], [4.698, 6.77, 15.513], [6.292, 5.061, 15.282], [6.686, 5.827, 19.905], [1.519, 2.132, 14.116], [7.56, 0.778, 13.494], [7.205, 8.233, 16.457], [7.362, 3.143, 14.426], [6.237, 0.935, 17.297], [5.483, 1.29, 14.32], [0.514, 6.914, 11.878], [3.196, 6.731, 12.014], [1.906, 6.751, 14.432]]}, "structure_after_r2SCAN": {"cell_angstrom": [10.5, 10.5, 30.0], "elements": "O Si O O Si O O O O O O O Si Si O O Si Si O O Si O O O O O O Si Si O Si Si O Si Si Si O Si O O O Si Si O O O O O Si Si O O Si Si O O O O O O Si O O O O Si O O O O Si O O O O Hf O O Hf O O O O O O O Hf O O O O O O Hf O O O O Hf O O O Hf Hf O O Hf Hf O O O O O O O O Hf O Hf O Hf Hf O Hf O Hf O Hf O Hf Hf O Hf O O Hf O Hf Hf O O Hf O Hf O Pa O O O Ga O O Ga Pa Pa O O O O Pa O Pa O O O O Pa O O O", "tags": "11101010001001110000010010011111101100010101111100010010000101001011001012222211221111222121212211221211112221111112122212222121211121212221121111111111111111111111111111", "positions_angstrom": [[2.198, 2.764, 9.584], [2.044, 6.652, 11.097], [0.149, 1.272, 10.318], [10.174, 3.996, 5.444], [4.427, 0.331, 11.111], [6.128, 1.006, 5.922], [5.463, 1.302, 10.304], [4.032, 7.667, 8.545], [0.287, 7.834, 7.76], [8.171, 8.088, 8.11], [4.824, 0.28, 12.671], [9.475, 1.37, 5.835], [5.433, 10.312, 6.816], [3.021, 4.144, 9.703], [9.754, 8.447, 10.133], [9.622, 8.807, 12.836], [9.619, 8.668, 8.51], [2.504, 10.096, 7.078], [2.319, 4.42, 5.823], [2.261, 8.677, 6.276], [0.765, 8.012, 6.216], [6.765, 7.016, 10.115], [1.303, 0.606, 6.705], [10.314, 9.224, 5.605], [8.603, 6.678, 11.83], [5.412, 8.695, 6.499], [7.575, 3.194, 5.746], [1.655, 1.76, 10.708], [1.689, 5.237, 15.11], [2.015, 5.328, 10.172], [7.012, 6.497, 11.622], [9.351, 2.263, 10.519], [9.819, 3.772, 10.017], [4.936, 7.294, 7.241], [5.161, 4.196, 12.151], [8.631, 1.964, 13.602], [6.409, 2.52, 8.048], [6.594, 1.3, 9.11], [6.242, 6.45, 7.688], [2.85, 0.713, 10.995], [8.523, 5.543, 8.668], [9.802, 7.753, 11.61], [10.264, 0.127, 6.489], [8.053, 1.53, 9.81], [5.363, 2.765, 12.873], [9.036, 2.439, 12.113], [9.95, 1.858, 14.586], [6.581, 4.926, 11.718], [9.132, 2.937, 6.153], [0.816, 5.0, 6.076], [6.099, 10.469, 8.299], [2.075, 7.985, 10.209], [6.217, 2.586, 6.423], [9.75, 4.507, 8.542], [1.311, 0.041, 13.598], [9.269, 3.171, 7.757], [0.504, 5.069, 7.674], [4.152, 6.164, 6.365], [0.719, 6.55, 5.512], [4.44, 9.321, 10.506], [3.755, 4.588, 6.595], [4.774, 5.109, 13.453], [2.544, 9.824, 8.67], [3.454, 4.271, 8.159], [9.973, 5.483, 18.402], [7.463, 6.754, 8.681], [4.217, 4.091, 10.825], [6.239, 7.43, 12.74], [3.888, 0.28, 6.675], [4.923, 3.544, 6.097], [3.315, 8.707, 9.523], [9.679, 10.195, 7.952], [7.964, 6.291, 14.649], [3.241, 2.087, 22.447], [0.516, 2.079, 22.642], [4.646, 7.328, 22.937], [3.274, 0.33, 24.398], [8.525, 0.331, 24.399], [6.108, 1.222, 19.053], [1.255, 1.774, 20.088], [0.509, 5.575, 22.646], [8.519, 3.83, 24.413], [8.756, -0.246, 15.828], [5.272, 3.397, 15.957], [10.015, 7.899, 15.373], [1.82, 4.045, 14.068], [9.892, 3.826, 22.938], [3.27, 3.827, 24.408], [0.835, 0.324, 24.457], [3.041, 1.051, 18.099], [3.233, 5.573, 22.45], [1.19, 10.236, 16.334], [8.483, 5.573, 22.452], [5.113, 5.56, 20.106], [8.492, 2.089, 22.452], [0.516, 9.074, 22.638], [4.622, 0.496, 20.489], [9.828, 7.275, 20.786], [1.983, 2.078, 24.03], [8.522, 7.326, 24.403], [2.395, 3.604, 18.627], [6.081, 7.333, 24.467], [2.613, 9.604, 17.893], [4.334, 7.164, 13.61], [4.434, 5.836, 18.346], [9.47, 0.09, 18.305], [4.646, 3.83, 22.937], [7.234, 2.081, 24.034], [5.762, 9.078, 22.646], [2.481, 7.935, 16.636], [9.037, 7.976, 18.27], [6.788, 9.712, 19.405], [4.361, 3.809, 20.808], [6.123, 9.587, 14.707], [1.436, 2.518, 16.274], [0.831, 7.327, 24.462], [0.78, 4.128, 17.611], [6.085, 0.33, 24.46], [9.897, 7.324, 22.934], [6.078, 3.83, 24.466], [7.748, 9.578, 17.566], [4.651, 0.331, 22.934], [3.27, 7.326, 24.405], [7.229, 5.579, 24.038], [5.767, 2.082, 22.644], [3.555, 2.747, 17.03], [5.759, 5.581, 22.651], [10.078, 8.943, 19.759], [3.24, 9.077, 22.449], [8.907, 5.618, 20.24], [9.047, 6.54, 16.719], [9.854, 3.966, 20.76], [1.982, 9.074, 24.03], [1.42, 9.029, 19.289], [8.492, 9.077, 22.45], [3.216, 2.216, 20.124], [0.828, 3.825, 24.464], [9.902, 0.326, 22.932], [7.232, 9.078, 24.032], [9.736, 0.056, 20.851], [4.809, 2.648, 18.615], [1.978, 5.574, 24.034], [4.886, 7.431, 20.781], [10.186, 1.023, 16.568], [3.304, 8.824, 14.078], [7.96, 8.702, 14.34], [4.342, 8.905, 18.395], [9.949, 2.649, 17.827], [10.735, 5.291, 15.888], [3.738, 6.605, 16.913], [7.656, 5.116, 16.901], [7.657, 2.194, 19.638], [5.107, 9.087, 20.052], [1.382, 8.651, 14.679], [9.69, 1.958, 20.013], [3.712, 1.507, 15.202], [2.656, 4.936, 16.426], [1.501, 2.565, 12.089], [4.947, 6.587, 15.513], [6.524, 4.862, 15.211], [7.037, 5.508, 19.823], [1.759, 1.957, 14.053], [7.765, 0.575, 13.484], [7.469, 8.014, 16.351], [7.565, 2.911, 14.403], [6.525, 0.691, 17.189], [5.713, 1.196, 14.347], [0.649, 6.883, 11.91], [3.374, 6.71, 11.961], [2.191, 6.57, 14.381]]}, "run_times": ["melt and quench of 2 cells with the learned potential PET-MAD, 64 runs (170 atoms): 2,707 to 6,638 s each on 4 vCPUs (AMD EPYC, Intel Xeon).", "r²SCAN relaxation, 128 runs (170 atoms): 291 to 1,567 s each on 16 vCPUs (AMD EPYC, Intel Xeon).", "HSE06 single point, 4 runs (170 atoms): 476 to 1,054 s each on 16 vCPUs (AMD EPYC, Intel Xeon)."]}